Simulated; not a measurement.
{"formula": "CsRb3Cr2O8", "space_group": "P-3m1", "property": "orbital make-up of the electronic states", "method": {"name": "r²SCAN, with Löwdin's projections of the states", "program": "our DFT code", "known_error": "In our tests on 61 crystals, our DFT code and VASP agreed within 0.05 eV on a centre and 1 point on a share nine times in ten, but another choice of orbitals often changes a share by 10 to 60% of itself, and typically moves a centre by 0.1 eV, or by 0.3 for an early metal's d and 0.7 for a metal's p."}, "notes": ["Our DFT code projects the states on free atoms' orbitals, made orthogonal by Löwdin's method, and our own script averages over energy, so counts and shares are approximate.", "A shell's centre is the mean energy of the middle 80% of its filled states, over all its element's atoms, and its marks are the means around their 10% and 90% points. Its count includes its share of the bonds, so a formally empty shell has one too.", "What a shell has below the lowest energy that is counted, as in the 2s bands of N, O and F, is left out, so its count can be short.", "Energies are from the valence-band top, and states are counted down to −12 eV, or −17 for Cs 5p and Rb 4p. A shell may have gaps between its marks, so its centre is a mean and needn't be a level. Weight in a distant band can pull a mark far out, and the centre too.", "The shares of the highest filled and the lowest empty state are means over any states that are degenerate with them. Those within 0.3 eV can differ, since a flatter band nearby can outweigh that state.", "The rest of the states lies in shells that aren't named, such as most elements' outer s, or in no orbital, as between the atoms. Most metals' empty p shells aren't projected on, so their neighbours' counts and shares take in part of that weight.", "The empty d shell of Cs isn't projected on, so the other atoms' shares take in part of that weight.", "These states are calculated without spin–orbit coupling, which would split Cs 5p and Rb 4p.", "The remaining notes are on the crystal's structure and ground state.", "In a chromate or an alkali metal's vanadate, the gap in r²SCAN can be too wide, as four were by 15 to 23% in our tests."], "structure": {"cell": {"a": 6.09, "c": 9.133}, "sites": [["Cs", "1a", 0, 0, 0], ["Rb", "1b", 0, 0, 0.5], ["Rb", "2d", "1/3", "2/3", 0.227], ["Cr", "2d", "1/3", "2/3", 0.6972], ["O", "2d", "1/3", "2/3", 0.5192], ["O", "6i", 0.1862, 0.8138, 0.7579]], "relaxed_in": "r²SCAN", "starting_structure": "a calculated one from the Alexandria database"}, "values": {"filled_shells": {"Cs 5p": {"electrons_per_atom": 5.9, "centre_eV": -6.35, "lower_mark_eV": -6.4, "upper_mark_eV": -5.2}, "Rb 4p": {"electrons_per_atom": 6.0, "centre_eV": -8.76, "lower_mark_eV": -9.0, "upper_mark_eV": -8.3}, "Cr 3d": {"electrons_per_atom": 3.9, "centre_eV": -3.18, "lower_mark_eV": -3.4, "upper_mark_eV": -3.0}, "O 2p": {"electrons_per_atom": 4.8, "centre_eV": -1.6, "lower_mark_eV": -3.3, "upper_mark_eV": -0.1}}, "shares_within_0.3_eV_of_the_valence_band_top_percent": {"O 2p": 98, "the rest": 1}, "shares_within_0.3_eV_of_the_conduction_band_bottom_percent": {"Cr 3d": 52, "O 2p": 39, "the rest": 9}, "shares_of_the_highest_filled_state_percent": {"O 2p": 99, "the rest": 1}, "shares_of_the_lowest_empty_state_percent": {"Cr 3d": 51, "O 2p": 34, "the rest": 15}}, "ground_state": {"method": "r²SCAN", "program": "our DFT code", "energy_above_hull_meV_per_atom": 54, "magnetic_order": "none"}, "notes_on_the_results": {"notes": ["The highest energy at which Cs 5p holds most of the states is −6.19 eV, and the next band begins 2.65 eV above that. The highest energy at which Rb 4p holds most of the states is −8.29 eV, and the next band begins 1.85 eV above that."]}, "run_times": {"this_property": ["Our DFT code, r²SCAN single point with density of states (14 atoms, 75 k-points, 726-point k-mesh for the density of states): 7 s on 16 vCPUs (AMD EPYC)."]}}